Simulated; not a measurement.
{"formula": "La3Rh4In4", "space_group": "Immm", "property": "electric field gradients and quadrupole couplings", "method": {"name": "r²SCAN", "program": "dft", "known_error": "In our tests on 74 crystals, 83 quadrupole couplings of various elements lay typically 10% from the measured ones, and within 25% four times in five, though small ones can be far off."}, "notes": ["The gradients are for atoms at rest. Vzz is the tensor's principal value of largest size. A coupling is the size of eQVzz/h, for the isotope's tabulated quadrupole moment Q (Stone, IAEA, INDC(NDS)-0833, 2021). A site's number counts its element's sites in the structure's order.", "Spin–orbit coupling is left out, which can move the gradients at and beside In. In our tests it moved some heavy elements' by next to nothing, and Bi's in Bi₂Se₃ by over half."], "caution": "Some of these results are doubtful; see the notes after them.", "values": {"sites": {"La1": {"Vzz_1e21_V_per_m2": -1.52, "asymmetry": 0.49, "isotope": "139La", "quadrupole_coupling_size_MHz": 7.56, "highest_NQR_line_MHz": 1.58}, "La2": {"Vzz_1e21_V_per_m2": -9.33, "asymmetry": 0.87, "isotope": "139La", "quadrupole_coupling_size_MHz": 46.5, "highest_NQR_line_MHz": 9.15}, "Rh1": {"Vzz_1e21_V_per_m2": -15.8, "asymmetry": 0.31}, "Rh2": {"Vzz_1e21_V_per_m2": -5.07, "asymmetry": 0.73}, "In": {"Vzz_1e21_V_per_m2": -10.0, "asymmetry": 0.27, "Vzz_axis": "at 52° to its shortest bond (to Rh)", "isotope": "115In", "quadrupole_coupling_size_MHz": 187, "highest_NQR_line_MHz": 31.0}}}, "structure": {"cell": {"a": 4.035, "b": 8.084, "c": 15.2}, "sites": [["La", "2a", 0, 0, 0], ["La", "4j", 0.5, 0, 0.3863], ["Rh", "4h", 0, 0.2251, 0.5], ["Rh", "4i", 0, 0, 0.2369], ["In", "8l", 0, 0.3078, 0.326]], "relaxed_in": "r²SCAN", "starting_structure": "a calculated one from the Alexandria database"}, "ground_state": {"method": "r²SCAN", "program": "dft", "energy_above_hull_meV_per_atom": 46, "magnetic_order": "none"}, "notes_on_the_results": {"notes": ["By Löwdin's projections, In's p orbital along the axis of Vzz holds 0.78 electrons, and the two across it 0.66 each on average. These counts move charge from anions to cations, so they compare only between sites with like neighbours, and to about 0.03 electron. In our tests an imbalance of under 0.2 electron followed the gradient poorly.", "At La1, La2, Rh1 and Rh2, a coarser mesh of k-points may change the gradient by up to a quarter, or by 0.04 × 10²¹ V/m² where it is small.", "Where the asymmetry is near 1, Vzz's sign and axis say little."]}, "run_times": {"this_property": ["r²SCAN single point with electric field gradients (11 atoms, 960 k-points): 15 s on 16 vCPUs (AMD EPYC).", "r²SCAN single point with electric field gradients (11 atoms, 384 k-points): 47 s on 4 vCPUs (Intel Xeon).", "r²SCAN single point (11 atoms, 384 k-points): 71 s on 4 vCPUs (Intel Xeon).", "Together these used 12 vCPU-minutes."]}}